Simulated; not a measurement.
{"formula": "SbTe", "space_group": "P-3m1", "property": "core-level shift in X-ray photoemission", "of": {"line": "Sb 3d", "reference": "antimony, in space group 166"}, "method": {"name": "r²SCAN without spin–orbit coupling, with a core electron lifted to the Fermi level on one atom in a supercell of 108 atoms, and the valence electrons relaxed (ΔSCF). Our own script subtracts the reference crystal's result", "program": "VASP 6.6.1", "known_error": "In our tests on 43 lines of metals it missed the measured shifts by 0.3 eV on average, and Pd's and Pt's in intermetallics were about 0.6 too high."}, "notes": ["The sites of Sb are numbered as the structure lists them, and a value without a site is the mean over its atoms.", "A positive shift is a higher binding energy than the reference's. The initial-state part is from the level's depth in the ground state, and the screening part is positive where the hole is screened less well than in the reference. Satellites, vibrations and surfaces are left out.", "The level's depth is from the crystal's own cell, and the screening part from two runs of the supercell with the same settings, with the hole and without. There the hole's atom is a species of its own, and the others may have softer PAW files.", "The reference was calculated at its measured structure."], "caution": "The crystal's structure or ground state is in some doubt; see the notes after the results.", "structure": {"cell": {"a": 4.296, "c": 24.321}, "sites": [["Sb", "2c", 0, 0, 0.1301], ["Sb", "2d", "1/3", "2/3", 0.2919], ["Sb", "2d", "1/3", "2/3", 0.5315], ["Te", "2c", 0, 0, 0.3619], ["Te", "2d", "1/3", "2/3", 0.0607], ["Te", "2d", "1/3", "2/3", 0.7888]], "relaxed_in": "r²SCAN+rVV10", "starting_structure": "a calculated one from the Materials Project"}, "values": {"binding_energy_from_the_fermi_level_eV": 528.66, "binding_energy_shift_eV": 0.46, "initial_state_part_eV": 0.3, "screening_part_eV": 0.16, "binding_energy_from_the_fermi_level_by_site_eV": {"Sb1": 528.93, "Sb2": 528.86, "Sb3": 528.19}, "binding_energy_shift_by_site_eV": {"Sb1": 0.73, "Sb2": 0.66, "Sb3": -0.01}, "initial_state_part_by_site_eV": {"Sb1": 0.57, "Sb2": 0.54, "Sb3": -0.2}, "screening_part_by_site_eV": {"Sb1": 0.16, "Sb2": 0.12, "Sb3": 0.19}, "counted_from": "the Fermi level", "reference_counted_from": "the Fermi level"}, "ground_state": {"method": "r²SCAN+rVV10", "program": "our DFT code", "energy_above_hull_meV_per_atom": 2, "magnetic_order": "none"}, "notes_on_the_results": {"notes": ["The remaining notes are on the crystal's structure and ground state.", "Learned potentials relaxed some other structures of this formula and put them higher, and DFT didn't calculate them, so one may still be lower.", "The ground state's bands, in r²SCAN+rVV10, touch or overlap only slightly, and that functional can close a real gap."]}, "run_times": {"this_property": ["VASP, r²SCAN ground state with its core levels, 2 runs: 48 s (2 atoms, 3,584 k-points) and 4.2 min (12 atoms, 288 k-points) on 16 vCPUs.", "VASP, r²SCAN ΔSCF core-level binding energy from a ground state and a core-hole run, 4 runs: from 2.2 min (32 atoms, 3×3×3 k-mesh) to 72 min (108 atoms, 9 k-points) on 16 vCPUs (AMD EPYC), summing to 3.0 h.", "Together these used 50 vCPU-hours.", "Its runs, timed or not, include those on its reference."]}}